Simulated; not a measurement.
{"title": "In in place of Ga, by its depth in GaAs(110)", "sort": "surface segregation", "process": "epitaxy on GaAs from the vapour, or its doping, pretreatment or contamination", "equation": "In (deep) + Ga (shallow) → In (shallow) + Ga (deep)", "surface": "GaAs(110): unreconstructed, and the face of cleavage rather than the usual one of growth. It is clean.", "series": [{"series": "surface segregation, as the face changes (dopant: In; its sublattice: cation sites; crystal: GaAs; cover: none)", "what_changes": "the face", "here": "(110)"}, {"series": "surface segregation, as the dopant changes (its sublattice: cation sites; crystal: GaAs; face: (110); cover: none)", "what_changes": "the dopant", "here": "In"}, {"series": "surface segregation, as the crystal changes (dopant: In; its sublattice: cation sites; face: (110); cover: none)", "what_changes": "the crystal", "here": "GaAs"}, {"series": "surface segregation, as the strain changes (dopant: In; its sublattice: cation sites; crystal: GaAs; face: (110); cover: none)", "what_changes": "the strain", "here": "none"}], "method": {"slab": "The slab has 9 atomic layers, and was built at the bulk's r²SCAN+rVV10 lattice constants. Its lowest layer is held, as is the underside's ending of H. The top's reconstruction and cover were chosen, and weren't tested against others. The dopant was relaxed from the lattice's sites. No other form, such as an interstitial, was searched for. For this record DFT relaxed all but the 24 held atoms of the slab's 120 (Ga₅₃InAs₅₄H₁₂), in a periodic cell of 11.98 by 11.30 Å at 90° (1.35 nm²) that is 30 Å high.", "dft": "Plane-wave PAW DFT in our DFT code, with a cutoff of 510 eV (around which the plane waves fade out), a 2×2 mesh of k-points shifted from Γ by 0.5 and 0.5 of a step, Gaussian smearing of 0.02 eV and a dipole correction. Structures were converged on r²SCAN+rVV10's own forces, to 0.03 eV/Å unless a doubt says otherwise, by our optimiser, in which a learned potential only chooses the next point. Each energy is then a single point with a search for lower electronic states, magnetic ones included. The values in HSE06-D3(BJ), rev-vdW-DF2, RPBE and ωB97M-V are such single points on r²SCAN+rVV10's structures, and not those methods' own minima or saddles. RPBE has no dispersion term, so can put a state that dispersion binds, as it does a large adsorbed molecule, far too high.", "search": "Each slab was relaxed by DFT from the built lattice, with no search for rebuilt forms, so a lower form may exist."}, "known_errors": ["This sort of step missed our check against measurements. Against 6 measured segregation enthalpies on Si(001) and Ge(001), r²SCAN+rVV10 was off by 0.29 eV on average (53% of their mean size), and too low in 4. On the same structures the error was 0.30 eV (53%) in HSE06-D3(BJ), 0.26 eV (47%) in rev-vdW-DF2, 0.28 eV (51%) in RPBE. Of 9 differences over 0.3 eV between those cases, r²SCAN+rVV10 had the right sign in 8, and was off by 0.39 eV (72%) on average. The references are all one laboratory's, from growth that may not have reached equilibrium, and no compound was checked.", "On our structures, mostly of non-metals, VASP's single points repeated 133 of r²SCAN+rVV10's barriers to 0.008 eV on average (1% of their mean size), and 159 reaction energies to 0.012 eV (1%). A finer k-mesh moved such values by under 0.01 eV on average (under 1%), and by 0.17 eV at most.", "Segregation energies can depend more on the k-mesh than that average, where the dopant gives a carrier. A dopant can also give its carrier to the surface's own states, and its energy then needn't have levelled off by the deep reference's layer.", "Energies are electronic ones, extrapolated to no smearing, with no zero-point, thermal or entropy terms and no spin–orbit coupling. They hold for this slab and coverage, and the slab's size wasn't varied for this case."], "values": [{"quantity": "segregation energy to the top atomic layer", "definition": "The neutral slab's energy with the In atom there, less that with it in the sixth atomic layer, so it's negative where the shallower site is favoured. There is one In atom to 135 Å² of the face, so neither state is the dilute bulk's.", "eV": {"r²SCAN+rVV10": -0.22, "HSE06-D3(BJ)": -0.2, "rev-vdW-DF2": -0.22, "RPBE": -0.24, "ωB97M-V": -0.16}, "agreement": "The slab's 4 methods with dispersion agree on the sign, and span 0.06 eV, or 27% of r²SCAN+rVV10's value. RPBE, without dispersion, has the same sign as r²SCAN+rVV10."}, {"quantity": "segregation energy to the second atomic layer", "definition": "As for the value before, at this site.", "eV": {"r²SCAN+rVV10": -0.11, "HSE06-D3(BJ)": -0.09, "rev-vdW-DF2": -0.13, "RPBE": -0.15, "ωB97M-V": -0.1}, "agreement": "The slab's 4 methods with dispersion agree on the sign, and span 0.04 eV, or 36% of r²SCAN+rVV10's value. RPBE, without dispersion, has the same sign as r²SCAN+rVV10."}, {"quantity": "segregation energy to the third atomic layer", "definition": "As for the value before, at this site.", "eV": {"r²SCAN+rVV10": -0.02, "HSE06-D3(BJ)": -0.02, "rev-vdW-DF2": -0.01, "RPBE": -0.01, "ωB97M-V": -0.02}, "agreement": "The slab's 4 methods with dispersion agree on the sign, and span 0.01 eV."}, {"quantity": "segregation energy to the fourth atomic layer", "definition": "As for the value before, at this site.", "eV": {"r²SCAN+rVV10": 0.0, "HSE06-D3(BJ)": 0.0, "rev-vdW-DF2": -0.01, "RPBE": -0.01, "ωB97M-V": 0.0}, "agreement": "The slab's 4 methods with dispersion span 0.01 eV."}], "states": {"about": "All of these are r²SCAN+rVV10's, unless a key names another method. An atom's number is its place in the cell, and a bonded neighbour is any atom within about 1.3 times the sum of the covalent radii, which at a saddle can be a mere contact. A slab's gap and edges are those of the whole thin slab at its k-points, surface states and underside included, so they aren't the material's own. Those points omit Γ, so they can overstate even the slab's gap, and serve only to compare states. The dipole is the whole cell's, and is positive where its positive end is on top.", "each": [{"state": "In in the top atomic layer", "formula": "Ga₅₃InAs₅₄H₁₂", "forms_relaxed_by_dft": 1, "bonded_neighbours_Å": {"In5": "As2 2.58, As3 2.58, As17 2.59"}, "bader_charges_e": {"In5": 0.75}, "gap_eV": {"r²SCAN+rVV10": 1.59, "HSE06-D3(BJ)": 1.96}, "band_edges_from_the_vacuum_eV": {"r²SCAN+rVV10": {"highest_filled": -5.31, "lowest_empty": -3.72}, "HSE06-D3(BJ)": {"highest_filled": -5.47, "lowest_empty": -3.51}}, "dipole_e_Å": -0.1, "positions_Å": "As2 3.85 1.03 23.56; As3 8.13 1.03 23.56; In5 5.99 2.33 22.94; As17 5.99 4.22 21.18"}, {"state": "In in the second atomic layer", "formula": "Ga₅₃InAs₅₄H₁₂", "forms_relaxed_by_dft": 1, "bonded_neighbours_Å": {"In14": "As23 2.60, As22 2.60, As26 2.64, As2 2.65"}, "bader_charges_e": {"In14": 0.79}, "gap_eV": {"r²SCAN+rVV10": 1.54, "HSE06-D3(BJ)": 1.91}, "band_edges_from_the_vacuum_eV": {"r²SCAN+rVV10": {"highest_filled": -5.34, "lowest_empty": -3.8}, "HSE06-D3(BJ)": {"highest_filled": -5.5, "lowest_empty": -3.59}}, "dipole_e_Å": -0.13, "positions_Å": "As2 3.99 1.35 23.73; In14 3.99 -0.03 21.47; As22 1.90 -1.56 21.27; As23 6.08 -1.56 21.27; As26 3.99 1.37 19.22"}, {"state": "In in the third atomic layer", "formula": "Ga₅₃InAs₅₄H₁₂", "forms_relaxed_by_dft": 1, "bonded_neighbours_Å": {"In29": "As41 2.58, As27 2.59, As26 2.59, As17 2.62"}, "bader_charges_e": {"In29": 0.8}, "gap_eV": {"r²SCAN+rVV10": 1.57, "HSE06-D3(BJ)": 1.94}, "band_edges_from_the_vacuum_eV": {"r²SCAN+rVV10": {"highest_filled": -5.34, "lowest_empty": -3.77}, "HSE06-D3(BJ)": {"highest_filled": -5.5, "lowest_empty": -3.56}}, "dipole_e_Å": -0.13, "positions_Å": "As17 5.99 4.25 21.42; As26 3.89 1.23 19.30; As27 8.09 1.23 19.30; In29 5.99 2.75 19.27; As41 5.99 4.23 17.16"}, {"state": "In in the fourth atomic layer", "formula": "Ga₅₃InAs₅₄H₁₂", "forms_relaxed_by_dft": 1, "bonded_neighbours_Å": {"In38": "As47 2.58, As46 2.58, As26 2.59, As50 2.59"}, "bader_charges_e": {"In38": 0.82}, "gap_eV": {"r²SCAN+rVV10": 1.56, "HSE06-D3(BJ)": 1.92}, "band_edges_from_the_vacuum_eV": {"r²SCAN+rVV10": {"highest_filled": -5.34, "lowest_empty": -3.79}, "HSE06-D3(BJ)": {"highest_filled": -5.5, "lowest_empty": -3.58}}, "dipole_e_Å": -0.14, "positions_Å": "As26 3.99 1.39 19.42; In38 3.99 -0.08 17.29; As46 1.89 -1.58 17.26; As47 6.09 -1.58 17.26; As50 3.99 1.40 15.16"}, {"state": "In in the sixth atomic layer", "formula": "Ga₅₃InAs₅₄H₁₂", "forms_relaxed_by_dft": 1, "bonded_neighbours_Å": {"In62": "As71 2.58, As70 2.58, As50 2.59, As74 2.59"}, "bader_charges_e": {"In62": 0.82}, "gap_eV": {"r²SCAN+rVV10": 1.56, "HSE06-D3(BJ)": 1.93}, "band_edges_from_the_vacuum_eV": {"r²SCAN+rVV10": {"highest_filled": -5.34, "lowest_empty": -3.79}, "HSE06-D3(BJ)": {"highest_filled": -5.5, "lowest_empty": -3.58}}, "dipole_e_Å": -0.13, "positions_Å": "As50 3.99 1.40 15.40; In62 3.99 -0.08 13.27; As70 1.89 -1.59 13.29; As71 6.09 -1.59 13.29; As74 3.99 1.40 11.15"}]}, "run_times": ["r²SCAN+rVV10 relaxation in our DFT code, with the learned potential PET-MAD choosing the steps, 5 runs (120 atoms): 203 to 319 s each on 16 vCPUs (AMD EPYC, Intel Xeon).", "r²SCAN+rVV10 single point in our DFT code, with a search for lower electronic states, 5 runs (120 atoms): 357 to 542 s each on 16 vCPUs (AMD EPYC, Intel Xeon, Intel Xeon 6975P-C).", "rev-vdW-DF2 single point in our DFT code, with a search for lower electronic states, 5 runs (120 atoms): 180 to 925 s each on 16 vCPUs (AMD EPYC, Intel Xeon).", "RPBE single point in our DFT code, with a search for lower electronic states, 5 runs (120 atoms): 180 to 575 s each on 16 vCPUs (AMD EPYC, Intel Xeon).", "HSE06-D3(BJ) single point in our DFT code, with a search for lower electronic states, 5 runs (120 atoms): 35 to 51 s each on one H100.", "ωB97M-V single point in our DFT code, with a search for lower electronic states, 5 runs (120 atoms): 97 to 116 s each on one H100."]}